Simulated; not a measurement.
{"formula": "Ba3ScTa2O9", "space_group": "P-3m1", "property": "electric field gradients and quadrupole couplings", "method": {"name": "r²SCAN", "program": "dft", "known_error": "In our tests on 74 crystals, 83 quadrupole couplings of various elements lay typically 10% from the measured ones, and within 25% four times in five, though small ones can be far off."}, "notes": ["The gradients are for atoms at rest. Vzz is the tensor's principal value of largest size. A coupling is the size of eQVzz/h, for the isotope's tabulated quadrupole moment Q (Stone, IAEA, INDC(NDS)-0833, 2021). A site's number counts its element's sites in the structure's order.", "Spin–orbit coupling is left out, which can move the gradients at and beside Ta. In our tests it moved some heavy elements' by next to nothing, and Bi's in Bi₂Se₃ by over half."], "caution": "Some of these results are doubtful; see the notes after them.", "structure": {"cell": {"a": 5.815, "c": 7.121}, "sites": [["Ba", "1a", 0, 0, 0], ["Ba", "2d", "1/3", "2/3", 0.3368], ["Sc", "1b", 0, 0, 0.5], ["Ta", "2d", "1/3", "2/3", 0.8311], ["O", "3e", 0.5, 0, 0], ["O", "6i", 0.1714, 0.8286, 0.6741]], "relaxed_in": "r²SCAN", "starting_structure": "a calculated one from the Alexandria database"}, "values": {"sites": {"Ba1": {"Vzz_1e21_V_per_m2": -1.02, "asymmetry": 0.0, "isotope": "137Ba", "quadrupole_coupling_size_MHz": 5.81, "highest_NQR_line_MHz": 2.91}, "Ba2": {"Vzz_1e21_V_per_m2": 0.44, "asymmetry": 0.0, "isotope": "137Ba", "quadrupole_coupling_size_MHz": 2.49, "highest_NQR_line_MHz": 1.24}, "Sc": {"Vzz_1e21_V_per_m2": -0.33, "asymmetry": 0.0, "Vzz_axis": "along c", "isotope": "45Sc", "quadrupole_coupling_size_MHz": 1.75, "highest_NQR_line_MHz": 0.375}, "Ta": {"Vzz_1e21_V_per_m2": 1.1, "asymmetry": 0.0, "isotope": "181Ta", "quadrupole_coupling_size_MHz": 84.4, "highest_NQR_line_MHz": 18.1}, "O1": {"Vzz_1e21_V_per_m2": 1.68, "asymmetry": 0.01, "isotope": "17O", "quadrupole_coupling_size_MHz": 1.04, "highest_NQR_line_MHz": 0.312}, "O2": {"Vzz_1e21_V_per_m2": 0.41, "asymmetry": 0.2, "isotope": "17O", "quadrupole_coupling_size_MHz": 0.253, "highest_NQR_line_MHz": 0.075}}}, "ground_state": {"method": "r²SCAN", "program": "dft", "energy_above_hull_meV_per_atom": 16, "magnetic_order": "none"}, "notes_on_the_results": {"notes": ["At Ba1, Ba2, Ta, O1 and O2, a coarser mesh of k-points may change the gradient by up to a quarter, or by 0.04 × 10²¹ V/m² where it is small.", "The remaining notes are on the crystal's structure and ground state.", "The ground state's Fermi level lies about 0.5 eV above a gap of about 3.5 eV, with 1 electron between them for every 15 atoms."]}, "run_times": {"this_property": ["r²SCAN single point with electric field gradients, 2 runs (15 atoms): 7 s (525 k-points) and 14 s (972 k-points) on 16 vCPUs (AMD EPYC)."]}}